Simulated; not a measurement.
{"formula": "Zn3MoN4", "space_group": "Pmn2_1", "property": "refractive index and optical absorption", "method": {"name": "r²SCAN by independent particles, moved to HSE06's gap, without excitons, local fields, phonons or spin–orbit coupling", "program": "dft", "known_error": "In our tests on 54 crystals with direct gaps over 1.2 eV, it missed the refractive index measured below the gap by 3% on average, while Abbe numbers were about a quarter too high, and absorption near the edge was often only half the measured."}, "notes": ["The onsets share the error of HSE06's gap. In our tests on 150 semiconductors to which it gave 1 to 4 eV, HSE06 missed the measured gap by 0.3 eV on average, and was up to about 1 eV too narrow in ionic ones.", "Coordinates of k are in the reciprocal axes of the conventional cell.", "The remaining notes are on the crystal's structure and ground state.", "The gap in r²SCAN is typically 20 to 30% too narrow, by our tests."], "structure": {"cell": {"a": 6.499, "b": 5.623, "c": 5.296}, "sites": [["Zn", "2a", 0, 0.1669, 0], ["Zn", "4b", 0.2486, 0.3323, 0.4989], ["Mo", "2a", 0, 0.8299, 0.5], ["N", "2a", 0, 0.1429, 0.6162], ["N", "2a", 0, 0.8289, 0.1504], ["N", "4b", 0.2368, 0.6735, 0.6157]], "relaxed_in": "r²SCAN", "starting_structure": "a calculated one from the Materials Project"}, "values": {"refractive_index_at_long_wavelengths": 2.62, "electronic_permittivity": 6.85, "refractive_index_at_589_nm": 2.78, "refractive_index_at_589_nm_by_polarisation": {"along a": 2.75, "along b": 2.75, "along c": 2.83}, "birefringence_at_long_wavelengths": 0.065, "birefringence_at_589_nm": 0.085, "abbe_number": 13, "onset_of_direct_absorption_at_1_per_μm_eV": 3.66, "onset_above_band_gap_eV": 0.37, "onset_of_direct_absorption_at_10_per_μm_eV": 3.73, "direct_absorption_at_589_nm_per_μm": 0, "efficiency_of_an_ideal_solar_cell_0.5_μm_thick_by_direct_absorption_percent": 0.6}, "ground_state": {"method": "r²SCAN", "program": "dft", "energy_above_hull_meV_per_atom": 0, "magnetic_order": "none"}, "notes_on_the_results": {"notes": ["Every transition is moved up by 0.83 eV, which makes the least direct gap 3.56 eV, as in HSE06. The band gap in HSE06 is 3.29 eV, and without phonons nothing is absorbed between the two.", "The transition across r²SCAN's least direct gap, at the zone-boundary point k = (0, 0.5, 0), is forbidden or nearly so: its Kane energy 2|p|²/m is under 0.01 eV. The first transition at that point whose mean Kane energy is 1 eV or more lies 0.45 eV higher.", "The polarisations' onsets lie close together: their spread, from where one reaches 1 per μm to where all do, is 0.03 eV.", "Up to 11 eV, the mean ε₂, smoothed, has peaks of 11 at 4.3 eV and 9.5 at 6.5 eV."]}, "run_times": {"this_property": ["HSE06 single point with band energies (16 atoms, 54 k-points, bands at 7 k-points): 92 s on 16 vCPUs (AMD EPYC).", "r²SCAN single point with independent-particle optics, 2 runs (16 atoms, 96 k-points): 18 s (1 k-point for the optics, 35 empty bands) and 5.9 min (55 empty bands) on 4 vCPUs (AMD EPYC).", "Together these used 49 vCPU-minutes."]}}